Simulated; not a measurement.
{"material": "EuSi₂ on AlN(0001)", "family": "contacts to nitride semiconductors", "design": {"semiconductor": "AlN", "face": "(0001)", "contact": "EuSi2"}, "method": "Our DFT code. The contact is strained by up to 7% to fit the semiconductor's face, in up to eight orientations. For each, the learned potential PET-MAD searches where the two crystals end and how their outer atoms lie. Cells are ranked by its interface energy plus its energy for straining 1 nm of the contact. The lowest four, of those within 0.4 J/m² of the lowest, are relaxed in r²SCAN with PAW at 480 eV. Each alternates semiconductor and contact, with no vacuum and two interfaces, which are searched separately. Unless the face is polar, its barrier is the mean of the two. The electrostatic potential in the semiconductor's middle places the bulk's HSE06 band edges against r²SCAN's Fermi level, and the result is the mean over the cells. A cell's k-mesh is shifted to leave out the zone's centre and its other high-symmetry points, so that r²SCAN's narrow gap holds the Fermi level back less. VASP supplied the edges' small steps from the k-mesh to the true extrema, and the valence edge's rise by spin–orbit coupling.", "check_against_measurements": {"summary": "This method failed its comparison with measurements on such contacts. Against published electron barriers of 13 contacts on GaN and AlN, it was 1.16 eV off (root mean square), though studies of n-type and p-type layers differ by more than that among themselves. Within one study, the difference between two contacts was 1.00 eV off, which is worse than the 0.42 eV of predicting none. AlGaN₂, BN, most compounds and interface energies are unchecked. That comparison came before the search was made to favour stoichiometric faces, and a rerun of most of its cases was still worse than predicting none. The calculated gaps of GaN and AlN are 3.15 and 5.61 eV, against a measured 3.43 (Liu et al., MRS Proceedings) and 6.02 (Physical Review B 82, 075208, 2010). So these values are this method's, and aren't known to be a real contact's.", "properties": {}}, "no_result": "1 of its 1 cells gave no result, as their electrons didn't reach self-consistency, their distances or energies were impossible, or their runs were lost.", "run_times": ["structure search with the learned potential PET-MAD (220 atoms): 1,487 s on 16 vCPUs (AMD EPYC).", "r²SCAN relaxation in our DFT code (220 atoms): 3,485 s on 16 vCPUs (Intel Xeon).", "a step, with no result as it stopped with an error, 2 runs: 10 to 11 s each on 16 vCPUs (Intel Xeon)."]}